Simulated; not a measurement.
{"formula": "CaC6", "space_group": "P6_3/mmc", "property": "Bader charges", "method": {"name": "r²SCAN, with Bader's analysis of the density", "program": "our DFT code", "known_error": "In our tests on over 100 crystals, our DFT code's and VASP's mean charges of an element differed by 0.01 e in the median, and by about 0.3 e at most, in perchlorates, where our DFT code's match a calculation with all the electrons."}, "notes": ["A Bader charge is not an oxidation state: in a salt it's usually smaller, and in an alloy it also counts how the atoms share the space.", "Our own script averages the atoms' charges, and gives any maximum of the density on a bond between two like atoms of a non-metal or metalloid to those atoms.", "Electrons between the atoms, as in an electride, count as an atom's unless the density has a maximum there."], "values": {"mean_charges_e": {"Ca": 1.36, "C": -0.23}, "mean_basin_volumes_Å3": {"Ca": 15.4, "C": 9.5}}, "structure": {"cell": {"a": 4.33, "c": 8.908}, "sites": [["Ca", "2c", "1/3", "2/3", 0.25], ["C", "12i", 0.3333, 0, 0]], "relaxed_in": "r²SCAN", "starting_structure": "a calculated one from the Open Quantum Materials Database"}, "ground_state": {"method": "r²SCAN", "program": "our DFT code", "energy_above_hull_meV_per_atom": 36, "magnetic_order": "none"}, "run_times": {"this_property": ["Our DFT code, r²SCAN single point with Bader charges (14 atoms, 864 k-points): 13 s on 4 vCPUs (AMD EPYC)."]}}